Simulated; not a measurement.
{"series": "Exchange of Cl in MCl5 with NH3, in the gas", "what_changes": "the central atom, M", "about": "These values are gathered from the members' own records, and the series may have further members that aren't given here. A pair of members is compared in the methods that have both. The methods disagree on it if two put it in opposite orders, each by more than any stated margin, and it's otherwise too close to tell if one is within that margin. Signs are counted likewise. A percentage is null where the mean size is within the margin. Agreement between methods doesn't show that they're right.", "quantities": [{"quantity": "the reaction's enthalpy at 298 K, in kJ/mol", "methods_and_checks": ["Single points, in Gaussian bases, on PBE0-D3(BJ) structures, with shared vibrational and spin–orbit terms. CCSD(T) is in a triple-zeta basis, with MP2's correction to quadruple zeta. A member may never have been made. The check that follows covers only the members that are marked as within it. On 30 measured exchange enthalpies (nearly all the mean, per ligand, of replacing all of a centre's halides, methyls or hydrides with HF or water), ωB97M-V is off by a mean of 5 kJ/mol (11%), and passes the marks that were set beforehand."], "members": [{"member": "NbCl5", "ωB97M-V": 13.9, "PBE0-D3(BJ)": 22.3, "r²SCAN-D4": 25.2, "ωB97M(2)": 16.0, "CCSD(T)": 12.2}, {"member": "TaCl5", "ωB97M-V": 11.5, "PBE0-D3(BJ)": 18.6, "r²SCAN-D4": 19.6, "ωB97M(2)": 12.5, "CCSD(T)": 11.2}, {"member": "MoCl5", "ωB97M-V": -22.2, "PBE0-D3(BJ)": -15.8, "r²SCAN-D4": -12.8, "ωB97M(2)": -19.5, "CCSD(T)": -24.9}, {"member": "WCl5", "note": "WCl5 has a degenerate ground state, whose spin–orbit lowering (about 13 kJ/mol to first order) is treated only roughly, and may be missed in part or wholly. Every method shares that error.", "ωB97M-V": -22.1, "PBE0-D3(BJ)": -16.9, "r²SCAN-D4": -15.4, "ωB97M(2)": -21.3, "CCSD(T)": -24.0}], "agreement": {"margin": 4.0, "all methods": {"on_each_member's_sign": {"agree": 4, "disagree": 0}, "on_each_pair's_order": {"agree": 4, "disagree": 0, "too_close_to_tell": 2}}, "PBE0-D3(BJ) against ωB97M-V": {"on_each_member's_sign": {"agree": 4, "disagree": 0}, "on_each_pair's_order": {"agree": 4, "disagree": 0, "too_close_to_tell": 2}, "mean_difference": 6.78, "mean_absolute_difference_as_percent_of_the_mean_size": 38.9, "mean_absolute_difference_in_changes_between_members_as_percent_of_their_mean_size": 7.3}, "r²SCAN-D4 against ωB97M-V": {"on_each_member's_sign": {"agree": 4, "disagree": 0}, "on_each_pair's_order": {"agree": 4, "disagree": 0, "too_close_to_tell": 2}, "mean_difference": 8.88, "mean_absolute_difference_as_percent_of_the_mean_size": 50.9, "mean_absolute_difference_in_changes_between_members_as_percent_of_their_mean_size": 10.6}, "ωB97M(2) against ωB97M-V": {"on_each_member's_sign": {"agree": 4, "disagree": 0}, "on_each_pair's_order": {"agree": 4, "disagree": 0, "too_close_to_tell": 2}, "mean_difference": 1.65, "mean_absolute_difference_as_percent_of_the_mean_size": 9.5, "mean_absolute_difference_in_changes_between_members_as_percent_of_their_mean_size": 4.8}, "CCSD(T) against ωB97M-V": {"on_each_member's_sign": {"agree": 4, "disagree": 0}, "on_each_pair's_order": {"agree": 4, "disagree": 0, "too_close_to_tell": 2}, "mean_difference": -1.65, "mean_absolute_difference_as_percent_of_the_mean_size": 9.5, "mean_absolute_difference_in_changes_between_members_as_percent_of_their_mean_size": 5.2}}}, {"quantity": "the saddle point's enthalpy over the separate reactants at 298 K, in kJ/mol", "methods_and_checks": ["Single points, in Gaussian bases, on PBE0-D3(BJ) structures, with shared vibrational and spin–orbit terms. CCSD(T) is in a triple-zeta basis, with MP2's correction to quadruple zeta. A member may never have been made. The check that follows covers only the members that are marked as within it. A check on 9 measured activation energies (of β-hydride elimination from alkyls of B, Al and Ga, and of the decay of SiH4, Si2H6 and GeH4) missed its marks, as only 5 gave a saddle in PBE0. With ωB97M-V added for such saddles, 9 of the same cases give one, and ωB97M-V is off by a mean of 10 kJ/mol (6.3%), and most on Si2H6, whose saddle lies under its products. Its changes between like molecules are 83% off, and too few are clear for a verdict. Any complex of the two reactants isn't calculated here. Where a Lewis acid meets a base such as NH3 or H2O, the barrier from their complex can be higher by 100 kJ/mol or more."], "members": [{"member": "NbCl5", "ωB97M-V": 29.1, "PBE0-D3(BJ)": 26.5, "r²SCAN-D4": 25.3, "ωB97M(2)": 29.6, "CCSD(T)": 27.7}, {"member": "TaCl5", "ωB97M-V": 23.8, "PBE0-D3(BJ)": 22.3, "r²SCAN-D4": 20.9, "ωB97M(2)": 23.3, "CCSD(T)": 24.0}, {"member": "MoCl5", "ωB97M-V": 21.1, "PBE0-D3(BJ)": 14.8, "r²SCAN-D4": 13.5, "ωB97M(2)": 21.9, "CCSD(T)": 19.7}, {"member": "WCl5", "note": "WCl5 has a degenerate ground state, whose spin–orbit lowering (about 13 kJ/mol to first order) is treated only roughly, and may be missed in part or wholly. Every method shares that error.", "ωB97M-V": 15.2, "PBE0-D3(BJ)": 11.2, "r²SCAN-D4": 10.0, "ωB97M(2)": 14.1, "CCSD(T)": 15.2}], "agreement": {"margin": 4.0, "all methods": {"on_each_member's_sign": {"agree": 4, "disagree": 0}, "on_each_pair's_order": {"agree": 3, "disagree": 0, "too_close_to_tell": 3}}, "PBE0-D3(BJ) against ωB97M-V": {"on_each_member's_sign": {"agree": 4, "disagree": 0}, "on_each_pair's_order": {"agree": 4, "disagree": 0, "too_close_to_tell": 2}, "mean_difference": -3.6, "mean_absolute_difference_as_percent_of_the_mean_size": 16.1, "mean_absolute_difference_in_changes_between_members_as_percent_of_their_mean_size": 35.6}, "r²SCAN-D4 against ωB97M-V": {"on_each_member's_sign": {"agree": 4, "disagree": 0}, "on_each_pair's_order": {"agree": 4, "disagree": 0, "too_close_to_tell": 2}, "mean_difference": -4.88, "mean_absolute_difference_as_percent_of_the_mean_size": 21.9, "mean_absolute_difference_in_changes_between_members_as_percent_of_their_mean_size": 34.9}, "ωB97M(2) against ωB97M-V": {"on_each_member's_sign": {"agree": 4, "disagree": 0}, "on_each_pair's_order": {"agree": 5, "disagree": 0, "too_close_to_tell": 1}, "mean_difference": -0.075, "mean_absolute_difference_as_percent_of_the_mean_size": 3.3, "mean_absolute_difference_in_changes_between_members_as_percent_of_their_mean_size": 15.1}, "CCSD(T) against ωB97M-V": {"on_each_member's_sign": {"agree": 4, "disagree": 0}, "on_each_pair's_order": {"agree": 4, "disagree": 0, "too_close_to_tell": 2}, "mean_difference": -0.65, "mean_absolute_difference_as_percent_of_the_mean_size": 3.4, "mean_absolute_difference_in_changes_between_members_as_percent_of_their_mean_size": 14.0}}}]}